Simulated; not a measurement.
{"formula": "ZnTiSiO5", "space_group": "Cc", "property": "large polarons", "method": {"name": "r²SCAN, by Fröhlich's model and Feynman's solution of it, from the band masses, the Born charges and the vibrations at Γ", "program": "dft", "known_error": "In our tests on six simple semiconductors and halides, the electrons' coupling lay within 20% of the value that follows from measurements in five (listed by Devreese, arXiv:cond-mat/0004497) and was half of it in CuCl (whose measured phonon we took from memory), and holes, edges of d or f bands and compounds of Pb, Bi or Po weren't tested."}, "notes": ["Masses are in electron masses, at the polar phonons' energy from each band edge, and α is the Fröhlich coupling. The model leaves out short-range forces, which can trap a carrier whatever its α.", "Here k is in the reciprocal vectors of the cell that is given.", "The remaining notes are on the crystal's structure and ground state.", "In a wide-gap oxide of Ti, V, Nb, Ta, Mo or W, the gap in r²SCAN is typically 0 to 15% below the measured edge of absorption, by our tests."], "caution": "Some of these results are doubtful; see the notes after them.", "values": {"electron_frohlich_coupling": 3.91, "electron_polaron_binding_meV": 331, "electron_polaron_mass_m_e": 7.1, "hole_frohlich_coupling": null, "hole_polaron_binding_meV": null, "hole_polaron_mass_m_e": null, "mean_longitudinal_polar_phonon_meV": 80}, "structure": {"cell": {"a": 7.099, "b": 8.088, "c": 7.268, "beta": 115.95}, "sites": [["Zn", "4a", 0, 0.2072, 0], ["Ti", "4a", 0.1207, 0.4926, 0.3513], ["Si", "4a", 0.1398, 0.154, 0.6275], ["O", "4a", 0.0749, 0.2723, 0.773], ["O", "4a", 0.1373, 0.4114, 0.1265], ["O", "4a", 0.2091, 0.2741, 0.4873], ["O", "4a", 0.3397, 0.0425, 0.7721], ["O", "4a", 0.4517, 0.4715, 0.9916]], "relaxed_in": "r²SCAN", "starting_structure": "a calculated one from the Alexandria database"}, "ground_state": {"method": "r²SCAN", "program": "dft", "energy_above_hull_meV_per_atom": 52, "magnetic_order": "none"}, "notes_on_the_results": {"notes": ["ε∞ is 3.88 and ε₀ is 14.0, and 1/ε∞ − 1/ε₀, as a mean over directions, is 0.184. The longitudinal polar modes that screen most lie between 41 and 130 meV. One mean stands for them only roughly.", "Electrons, at Γ: the conductivity mass is 2.8, and α uses ⟨√m⟩² = 2.5. Summed over the polar modes, α is 3.91, and with a mean phonon of 80 meV the length √(ħ/2mω) is 4.4 Å. The polaron is bound by 331 meV, and its mass is 7.1. So heavy a carrier, with so short a length, may really be a small polaron, which this model doesn't describe.", "Holes, at the zone-boundary point k = (0.5, 0.5, −0.5): the conductivity mass is 3.7, and α uses ⟨√m⟩² = 2.8. Summed over the polar modes, α is 4.20, and with a mean phonon of 80 meV the length √(ħ/2mω) is 4.1 Å. The polaron is bound by 356 meV, and its mass is 12. With the band's anisotropy, the coupling adds to the polaron's mass, to first order, as α = 4.84 would in a round band. By direction and band, the masses run from about 1.4 to 6.5 or more, so one mass stands for them only roughly. So heavy a carrier, with so short a length, may really be a small polaron, which this model doesn't describe. Many carriers would lie further from the edge than the band was followed, so the conductivity mass and the polaron's mass are rough. The band is no ellipsoid, and by a rough estimate its warping could change the polaron's mass by over a fifth. None of these numbers for the holes counts as a value, since in r²SCAN another valley at a point near k = (0, 0, 0.13), or a flat stretch of the band, lies within 0.05 eV of their edge, and the model leaves that out.", "Each band within 0.12 eV of an edge is calculated out to 0.4 Å⁻¹ from it, and interpolated smoothly between the calculated directions. The conductivity mass is from the carriers' mean squared speed in those bands, by Boltzmann's weights. Their kT is set to two fifths of the phonons' energy, so that a parabolic band's current would be carried at that energy.", "For the coupling and the range of masses, a band is taken as a parabola in each direction, which understates α and the polaron's mass where it flattens further out. Where it doesn't reach the phonons' energy, the parabola is fitted where it comes nearest to that, and is rough. In the coupling, a split-off band counts by its Boltzmann factor at 300 K, or is left out if it's over 0.04 eV away and flat in some direction. A polaron's mass is the conductivity mass times the factor that Feynman's whole solution gives for the ellipsoid that best fits its band."]}, "run_times": {"this_property": ["r²SCAN DFPT Γ-point phonons, permittivity and Born charges with their ground state (16 atoms, 63 k-points, further k-points of its own for the field's response): 93 s on 16 vCPUs (Intel Xeon).", "r²SCAN single point with band energies, 2 runs (16 atoms, 63 k-points): 12 s (bands at 105 k-points) and 13 s (bands at 189 k-points) on 16 vCPUs (AMD EPYC).", "r²SCAN single point with band energies, 3 runs (16 atoms, 63 k-points): from 20 s (bands at 15 k-points) to 39 s (bands at 26 k-points) on 4 vCPUs (Intel Xeon), summing to 92 s.", "r²SCAN single point with band energies (16 atoms, 63 k-points, bands at 26 k-points): 45 s on 4 vCPUs (Intel Xeon).", "Together these used 41 vCPU-minutes."]}}